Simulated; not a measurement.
{"title": "On fluorinated wurtzite ZnO(10-10), with 11.9 F per nm², BF₂Cl hands one Cl to one Zn atom, and leaves with one of the surface's halogen atoms", "sort": "barrier of a ligand exchange", "process": "A model of a step in thermal atomic layer etching. Materials and reagents are varied systematically, so this pair needn't be a known or workable etch.", "equation": "F* + BF₂Cl → Cl* + BF₃", "notation": "A star marks what is bound to the surface. Each gas is the one written molecule, though some would condense or form dimers, as those of Al and Ga do strongly.", "surface": "fluorinated wurtzite ZnO(10-10), with 11.9 F per nm². The reacting atom is one of the top Zn atoms, chosen for its bonds to F. It starts with 4 F and 1 O as neighbours, of which no F is terminal. Only paths that hand the ligand to that atom were searched.", "series": [{"series": "On fluorides and fluorinated surfaces, BF₂Cl hands one Cl to a metal atom, and leaves with one of the surface's halogen atoms", "what_changes": "the surface", "here": "fluorinated wurtzite ZnO(10-10), with 11.9 F per nm²"}, {"series": "On fluorinated wurtzite ZnO(10-10), with 11.9 F per nm², a reagent hands one Cl to one Zn atom, and leaves with one of the surface's halogen atoms", "what_changes": "the reagent", "here": "BF₂Cl"}, {"series": "On fluorinated wurtzite ZnO(10-10), with 11.9 F per nm², a compound of B hands one Cl to one Zn atom, and leaves with one of the surface's halogen atoms", "what_changes": "the ligands that stay", "here": "BF₂Cl"}], "method": {"slab": "The slab was cut from the bulk crystal, with 4 bilayers, of which the lowest 2 are held. Some of the top layer's O were each exchanged for two F, at places that were sought with the learned potential PET-MAD and ranked in r²SCAN+rVV10. That layer is an oxyfluoride, with about a quarter of the F below the surface. Its back has the same ending, which is held too. For this record DFT relaxed all but the 72 held atoms of the slab's 144 (Zn₆₄O₄₈F₃₂), in a periodic cell of 12.23 by 12.23 Å at 116° (1.34 nm²) that is 30 Å high.", "dft": "Plane-wave PAW DFT, with a cutoff of 570 eV (around which the plane waves fade out), the Γ point alone, Gaussian smearing of 0.02 eV and a dipole correction. Each gas is one molecule in a box, at the same cutoff. Structures were converged on r²SCAN+rVV10's own forces, to 0.03 eV/Å unless a doubt says otherwise, by our optimiser, in which a learned potential only chooses the next point. Each energy is then a single point with a search for lower electronic states, magnetic ones included. The values in HSE06-D3(BJ), rev-vdW-DF2, RPBE and ωB97M-V are such single points on r²SCAN+rVV10's structures, and not those methods' own minima or saddles. RPBE has no dispersion term, so can put a state that dispersion binds, as it does a large adsorbed molecule, far too high.", "search": "Paths were searched with the potential PET-MAD (PET-MAD-S 1.6, learned from r²SCAN without spin), with D3(BJ) added. From 16 choices of reacting atoms it relaxed 212 poses with the bonds half made, tried to climb from 33 of them to saddles, and drove the bonds from 20 other starts, and found 26 paths, repeats included. The choices were of these sorts: B goes to a bridging F of the same Zn atom; B goes to a bridging F that isn't bonded to that Zn atom. One of the lowest paths was then tried in DFT. A lower path, or another reaction altogether, may exist. Any barrier between the gas and the path's start wasn't searched for in DFT. Where a path's products lie above its saddle, it was ranked mostly by their energy in the potential.", "zero_point_terms": "They are harmonic, from the vibrations of 13 atoms at and around the reacting bonds, with all the others held.", "warnings": "The optimiser's points go through the program's interface for dynamics, which can warn of a trajectory's energy whenever the search jumps to an unrelated structure. A real change of electronic state at a given structure shows against its single point, and is then listed as a doubt."}, "known_errors": ["This sort missed our check against the temperatures at which chlorosilanes begin to exchange Cl for F on fluoride powders, which tests only an order. Over 14 cases, the path's highest point over the free reagent in r²SCAN+rVV10 put 16 of 22 like pairs (73%) in the measured order, where the mark was 75% and chance gives 50%. No other reagent or sort of surface was tested. Si(CH₃)₄, which doesn't react, lay above SiCl₄ on 5 of the 5 fluorides that have both values, where the mark was 5 of 6. No single step's measured barrier was found.", "A search with twice the effort and another seed led DFT to a highest saddle or a product over 0.1 eV lower in 8 of 28 repeated cases (by up to 1.19 eV), and to another sort of outcome in 3. On bare oxides alone, it found a lower one in 4 of 7. A finer k-mesh changed 14 cases' energies by 0.003 eV on average (0.4% of their mean size), and by at most 0.01.", "Molecules and crystals passed our check of the changes between like cases, against measured or tabulated enthalpies, which include the vibrations that these energies lack. r²SCAN+rVV10's mean errors, with their shares of the enthalpies' mean size, were 0.17 eV (5%) for 19 sublimations of halides, 0.10 eV (9%) for 13 gaseous dimers and adducts, 0.31 eV (33%) for 9 gas reactions that each exchange two to four F for Cl (half of it from InF₃ alone) and 0.33 eV (35%) for 4 reactions that form gaseous acetylacetonates. In the first two groups its values mostly lie above the enthalpies. On r²SCAN+rVV10's structures the four shares were 4, 8, 50 and 52% in HSE06-D3(BJ); 11, 10, 39 and 46% in rev-vdW-DF2; 43, 42, 41 and 53% in RPBE; 4, 5, 35 and 24% in ωB97M-V.", "Energies are electronic ones, extrapolated to no smearing, with no zero-point, thermal or entropy terms and no spin–orbit coupling. They hold for this slab and coverage, and the slab's size wasn't varied for this case.", "No deeper bound state was searched for in this case."], "reacting_bonds": {"site_and_mechanism": "B goes to a bridging F of the same Zn atom", "bonds_to_form": ["Cl148–Zn131", "B145–F144"], "bonds_to_break": ["B145–Cl148"], "bonds_free_to_break_or_stay": ["F144–Zn131", "F144–Zn133"]}, "outcome": "No barrier was found along this path. DFT followed it downhill to the reacted state. It starts 0.11 eV below the reactants apart, with the gas's nearest atom 3.5 Å from one of the surface's. That took a rough scan of the bonds' lengths out of a shallow minimum, which rose by no more than 0.03 eV. The gas can also stay whole, as the adsorbed complex, and the barrier from that is unknown. The step's largest rise is from the path's end to the products apart.", "values": [{"quantity": "barrier from the path's start to its end", "definition": "No saddle was found, in r²SCAN+rVV10. The other methods didn't test that.", "eV": {"r²SCAN+rVV10": 0.0}}, {"quantity": "largest rise", "definition": "Each method's own largest rise from one state to a later one, between the reactants and the products, among the states that it calculated. In r²SCAN+rVV10 it's from the path's end to the products apart.", "eV": {"r²SCAN+rVV10": 0.99, "HSE06-D3(BJ)": 0.73, "rev-vdW-DF2": 0.57, "RPBE": 0.0, "ωB97M-V": 0.86}, "agreement": "The slab's 4 methods with dispersion span 0.42 eV, or 42% of r²SCAN+rVV10's value.", "zero_point_term_to_add_eV": {"r²SCAN+rVV10": -0.05}}, {"quantity": "adsorption energy", "definition": "The energy of the adsorbed complex less that of the reactants apart. It's negative where the gas binds. That state is a chemically bound adduct, with B145–F144 formed. Only places near the reacting sites were searched.", "eV": {"r²SCAN+rVV10": -1.11, "HSE06-D3(BJ)": -0.95, "rev-vdW-DF2": -0.75, "RPBE": 0.13, "ωB97M-V": -1.01}, "agreement": "The slab's 4 methods with dispersion agree on the sign, and span 0.36 eV, or 32% of r²SCAN+rVV10's value. RPBE, without dispersion, has the opposite sign to r²SCAN+rVV10.", "zero_point_term_to_add_eV": {"r²SCAN+rVV10": 0.05}}, {"quantity": "reaction energy", "definition": "The energy of the products apart less that of the reactants apart. It's negative where the step releases energy. The surface after was relaxed from this path's end, and may not be in its lowest form.", "eV": {"r²SCAN+rVV10": -1.18, "HSE06-D3(BJ)": -1.25, "rev-vdW-DF2": -1.12, "RPBE": -0.98, "ωB97M-V": -1.17}, "agreement": "The slab's 4 methods with dispersion agree on the sign, and span 0.13 eV, or 11% of r²SCAN+rVV10's value. RPBE, without dispersion, has the same sign as r²SCAN+rVV10.", "zero_point_term_to_add_eV": {"r²SCAN+rVV10": 0.02}}, {"quantity": "reaction energy before anything leaves", "definition": "The energy of the path's end less that of the reactants apart.", "eV": {"r²SCAN+rVV10": -2.17, "HSE06-D3(BJ)": -1.98, "rev-vdW-DF2": -1.69, "RPBE": -0.73, "ωB97M-V": -2.03}, "agreement": "The slab's 4 methods with dispersion agree on the sign, and span 0.48 eV, or 22% of r²SCAN+rVV10's value. RPBE, without dispersion, has the same sign as r²SCAN+rVV10.", "zero_point_term_to_add_eV": {"r²SCAN+rVV10": 0.07}}, {"quantity": "desorption energy of what leaves", "definition": "The energy of the products apart less that of the path's end. It includes the surface's relaxation afterwards, and no barrier to it was searched for.", "eV": {"r²SCAN+rVV10": 0.99, "HSE06-D3(BJ)": 0.73, "rev-vdW-DF2": 0.57, "RPBE": -0.24, "ωB97M-V": 0.86}, "agreement": "The slab's 4 methods with dispersion agree on the sign, and span 0.42 eV, or 42% of r²SCAN+rVV10's value. RPBE, without dispersion, has the opposite sign to r²SCAN+rVV10.", "zero_point_term_to_add_eV": {"r²SCAN+rVV10": -0.05}}], "states": {"about": "All of these are r²SCAN+rVV10's, unless a key names another method. An atom's number is its place in the cell, and a bonded neighbour is any atom within about 1.3 times the sum of the covalent radii, which at a saddle can be a mere contact. Energies count from the surface before the step, with any arriving gas far away. Stiff vibrations are the harmonic ones above 1300 cm⁻¹, of the atoms around the reacting bonds alone. A slab's gap and edges are those of the whole thin slab at its k-points, surface states and underside included, so they aren't the material's own. Where a molecule has no bound empty level, its LUMO is a state of its box. The dipole is the whole cell's, and is positive where its positive end is on top.", "in_order": [{"state": "the surface before the step", "is": "a minimum", "lengths_Å": {"F144–Zn131": 1.94, "F144–Zn133": 1.94}, "bonded_neighbours_Å": {"Zn131": "F139 1.92, F144 1.94, F122 2.08, F107 2.23, O117 2.01", "Zn133": "O125 1.90, O117 2.09, F144 1.94, F138 1.95", "F144": "Zn131 1.94, Zn133 1.94"}, "bader_charges_e": {"Zn131": 1.46, "Zn133": 1.41, "F144": -0.74}, "gap_eV": {"r²SCAN+rVV10": 1.79, "HSE06-D3(BJ)": 3.08}, "band_edges_from_the_vacuum_eV": {"r²SCAN+rVV10": {"highest_filled": -7.93, "lowest_empty": -6.14}, "HSE06-D3(BJ)": {"highest_filled": -8.88, "lowest_empty": -5.8}}, "dipole_e_Å": -0.04}, {"state": "the arriving gas", "is": "a molecule of BClF₂", "lengths_Å": {"B145–Cl148": 1.74}, "stiff_vibrations_per_cm": [1434], "bonded_neighbours_Å": {"B145": "F147 1.31, F146 1.31, Cl148 1.74", "Cl148": "B145 1.74"}, "bader_charges_e": {"B145": 2.4, "Cl148": -0.72}, "homo_lumo_gap_eV": {"r²SCAN+rVV10": 7.86, "HSE06-D3(BJ)": 8.82}}, {"state": "the adsorbed complex", "is": "a minimum off the path, the lowest that was found with the gas whole, which may lie at another site", "energy_eV": -1.11, "lengths_Å": {"B145–Cl148": 1.99, "B145–F144": 1.41, "Cl148–Zn131": 2.43}, "stiff_vibrations_per_cm": [1329], "bonded_neighbours_Å": {"Zn131": "F139 1.94, F122 2.12, F107 2.15, F144 2.18, O117 2.03, Cl148 2.43", "F144": "B145 1.41, Zn131 2.18", "B145": "F147 1.32, F146 1.40, F144 1.41, Cl148 1.99", "Cl148": "B145 1.99, Zn131 2.43"}, "bader_charges_e": {"Zn131": 1.43, "F144": -0.84, "B145": 2.44, "Cl148": -0.64, "sum over the atoms from the gas": 0.11}, "gap_eV": {"r²SCAN+rVV10": 1.8, "HSE06-D3(BJ)": 3.08}, "dipole_e_Å": -0.24, "other_bonds_since_the_reactants": "Zn133–F146 formed"}, {"state": "the path's start", "is": "no minimum, but the point from which DFT's free relaxation began, as the potential's search placed it", "energy_eV": -0.11, "lengths_Å": {"Cl148–Zn131": 4.52, "B145–F144": 3.66, "B145–Cl148": 1.74, "F144–Zn131": 1.94, "F144–Zn133": 1.94}}, {"state": "the path's end", "is": "a minimum", "energy_eV": -2.17, "lengths_Å": {"Cl148–Zn131": 2.29, "B145–F144": 1.43, "B145–Cl148": 4.52, "F144–Zn131": 3.83, "F144–Zn133": 4.15}, "stiff_vibrations_per_cm": [1320], "bonded_neighbours_Å": {"Zn131": "F139 1.94, F122 2.06, F107 2.20, O117 2.02, Cl148 2.29", "Zn133": "O125 1.90, O117 2.11, F138 1.96, Cl148 2.27", "F144": "B145 1.43, Zn132 2.23", "B145": "F146 1.33, F147 1.42, F144 1.43, F142 1.45", "Cl148": "Zn133 2.27, Zn131 2.29"}, "bader_charges_e": {"Zn131": 1.39, "Zn133": 1.33, "F144": -0.84, "B145": 2.52, "Cl148": -0.57}, "gap_eV": {"r²SCAN+rVV10": 1.79, "HSE06-D3(BJ)": 3.05}, "dipole_e_Å": -0.29, "other_bonds_since_the_reactants": "Zn132–F144, Zn133–Cl148, Zn135–F147 and F142–B145 formed, and Zn135–F142 parted"}, {"state": "the surface after the step", "is": "a minimum", "lengths_Å": {"Cl148–Zn131": 2.29}, "bonded_neighbours_Å": {"Zn131": "F139 1.93, F122 2.08, F107 2.19, O117 2.02, Cl148 2.29", "Zn133": "O125 1.90, O117 2.10, F138 1.95, Cl148 2.28", "Cl148": "Zn133 2.28, Zn131 2.29"}, "bader_charges_e": {"Zn131": 1.39, "Zn133": 1.33, "Cl148": -0.58}, "gap_eV": {"r²SCAN+rVV10": 1.79, "HSE06-D3(BJ)": 3.07}, "band_edges_from_the_vacuum_eV": {"r²SCAN+rVV10": {"highest_filled": -7.9, "lowest_empty": -6.11}, "HSE06-D3(BJ)": {"highest_filled": -8.84, "lowest_empty": -5.78}}, "dipole_e_Å": -0.02, "other_bonds_since_the_reactants": "Zn133–Cl148 formed"}, {"state": "the leaving gas", "is": "a molecule of BF₃", "lengths_Å": {"B145–F144": 1.31}, "stiff_vibrations_per_cm": [1461, 1462], "bonded_neighbours_Å": {"F144": "B145 1.31", "B145": "F146 1.31, F147 1.31, F144 1.31"}, "bader_charges_e": {"F144": -0.84, "B145": 2.51}, "homo_lumo_gap_eV": {"r²SCAN+rVV10": 10.2, "HSE06-D3(BJ)": 11.23}}]}, "structures": {"about": "Positions in Å of the reacting groups and the atoms that hold them, with the vacuum along +z. The minima and saddles are r²SCAN+rVV10's. The slab is periodic in its plane, so two bonded atoms may be printed a cell apart.", "the path's start": "F107 -1.09 4.78 15.83; O117 0.62 7.13 16.28; F122 1.87 4.48 16.89; O125 3.64 7.19 17.07; Zn131 0.21 5.58 17.49; Zn132 4.61 2.83 17.47; Zn133 1.99 7.91 17.67; Zn135 6.39 5.17 17.66; F138 2.51 9.69 18.26; F139 -0.89 4.21 18.27; F142 5.43 3.95 18.82; F144 1.04 6.69 18.84; B145 0.64 5.90 22.39; F146 1.12 4.73 22.05; F147 1.33 6.66 23.20; Cl148 -0.91 6.42 21.79", "the path's end": "F107 -1.10 4.82 15.81; O117 0.64 7.13 16.28; F122 1.73 4.52 16.74; O125 3.58 7.22 17.06; Zn131 0.13 5.59 17.48; Zn132 4.55 2.82 17.37; Zn133 1.96 7.94 17.71; Zn135 6.39 5.47 17.46; F138 2.46 9.76 18.24; F139 -1.01 4.21 18.22; F142 5.53 3.36 19.13; F144 3.47 4.22 18.73; B145 4.62 4.40 19.57; F146 4.36 4.36 20.87; F147 5.24 5.61 19.14; Cl148 0.79 6.80 19.29"}, "run_times": ["search for a molecule's low forms with the learned potential OrbMol-v2, 2 runs (4 atoms): 12 to 14 s each on 8 vCPUs (AMD EPYC).", "search for the step's paths with the learned potential PET-MAD and D3(BJ) (148 atoms): 6,242 s on 16 vCPUs (AMD EPYC).", "r²SCAN+rVV10 relaxation, with the learned potential PET-MAD choosing the steps, 10 runs (144 to 148 atoms): 44 to 303 s each on 16 vCPUs (AMD EPYC, Intel Xeon).", "r²SCAN+rVV10 single point, with a search for lower electronic states, 12 runs (144 to 148 atoms): 71 to 215 s each on 16 vCPUs (AMD EPYC, AMD EPYC 9755, Intel Xeon, Intel Xeon 6975P-C).", "r²SCAN+rVV10 relaxation of a molecule in the DFT code, with the learned potential PET-MAD choosing the steps, 3 runs (4 atoms): 25 to 30 s each on 8 vCPUs (Intel Xeon).", "r²SCAN+rVV10 single point of a molecule in the DFT code, with a search for lower electronic states, 5 runs (4 atoms): 27 to 51 s each on 8 vCPUs (AMD EPYC, AMD EPYC 9755, Intel Xeon).", "r²SCAN+rVV10 search for saddles and their ends in the DFT code, with the learned potential PET-MAD choosing the steps (148 atoms): 3,061 s on 16 vCPUs (Intel Xeon).", "rev-vdW-DF2 single point of a molecule in the DFT code, with a search for lower electronic states, 4 runs (4 atoms): 14 to 38 s each on 8 vCPUs (AMD EPYC, Intel Xeon).", "RPBE single point of a molecule in the DFT code, with a search for lower electronic states, 4 runs (4 atoms): 10 to 30 s each on 8 vCPUs (AMD EPYC, AMD EPYC 9755, Intel Xeon).", "HSE06-D3(BJ) single point of a molecule in the DFT code, with a search for lower electronic states, 4 runs (4 atoms): 21 to 87 s each on 8 vCPUs (AMD EPYC, AMD EPYC 9755, Intel Xeon).", "ωB97M-V single point of a molecule in the DFT code, with a search for lower electronic states, 4 runs (4 atoms): 71 to 199 s each on 8 vCPUs (AMD EPYC, Intel Xeon).", "rev-vdW-DF2 single point, with a search for lower electronic states, 3 runs (144 atoms): 48 to 76 s each on 16 vCPUs (AMD EPYC).", "RPBE single point, with a search for lower electronic states, 3 runs (144 atoms): 33 to 54 s each on 16 vCPUs (AMD EPYC).", "HSE06-D3(BJ) single point, with a search for lower electronic states, 2 runs (144 atoms): 15 to 17 s each on one H100.", "ωB97M-V single point, with a search for lower electronic states (144 atoms): 29 s on one H100.", "rev-vdW-DF2 single points on 3 structures in the DFT code, with a search for lower electronic states (148 atoms): 500 s on 16 vCPUs (Intel Xeon).", "RPBE single points on 3 structures in the DFT code, with a search for lower electronic states (148 atoms): 325 s on 16 vCPUs (Intel Xeon).", "HSE06-D3(BJ) single points on 3 structures in the DFT code, with a search for lower electronic states (148 atoms): 49 s on one H100.", "ωB97M-V single points on 3 structures in the DFT code, with a search for lower electronic states (148 atoms): 96 s on one H100.", "r²SCAN+rVV10 force constants by finite differences in the DFT code, 4 runs (144 to 148 atoms): 589 to 2,188 s each on 16 vCPUs (AMD EPYC, Intel Xeon).", "r²SCAN+rVV10 force constants by finite differences in the DFT code, 2 runs (4 atoms): 124 to 145 s each on 8 vCPUs (Intel Xeon).", "HSE06-D3(BJ) single point, with a search for lower electronic states (144 atoms): 15 s on one H200.", "ωB97M-V single point, with a search for lower electronic states, 2 runs (144 atoms): 29 to 31 s each on one H200.", "search for low forms with the learned potential PET-MAD and D3(BJ) (144 atoms): 975 s on 16 vCPUs (AMD EPYC).", "r²SCAN+rVV10 relaxation of a molecule in the DFT code, with the learned potential OrbMol-v2 choosing the steps, 2 runs (4 atoms): 15 to 43 s each on 16 vCPUs (AMD EPYC, Intel Xeon)."]}